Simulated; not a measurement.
{"formula": "PtP2O6", "space_group": "Pmna", "property": "point defect", "of": {"defect": "interstitial Pt"}, "method": {"name": "r²SCAN supercell at one k-point, searched from several starting structures in PBEsol, corrected for its size, and set against HSE06's band edges", "program": "VASP 6.6.1, with our DFT code for the band edges and the permittivity, and pydefect 0.10.1 for the correction"}, "notes": ["Charges from +4 to −4 were calculated, in a supercell of 90 atoms whose images lie 9.7 Å apart. There, at one mean-value k-point, away from Γ, VASP relaxed 20 defect structures with PBEsol, and then, with r²SCAN, the best at each charge that the defect held. A relaxation stops, often at its first step in the second functional, once it is predicted to gain under 4 meV more in the first or 8 meV in the second, and that gain is counted. One that runs out of steps may have up to 50 meV left. The size correction (after Kumagai and Oba) uses a static permittivity of 4.2 to 5.4 by axis.", "The band edges are HSE06's, by our DFT code, 4.4 eV apart. Aligned by the mean electrostatic potential, HSE06's valence-band top lies 0.82 eV below r²SCAN's, and its conduction-band bottom 0.76 eV above r²SCAN's, whose gap is 2.81 eV with the supercell's settings. These values leave out spin–orbit coupling, which narrows the ground state's gap by 0.22 eV. Unless it is said below, a deep level stays put while those edges move, so its depth changes by that edge's shift.", "Each charge's spin was chosen at a k-point that splits degenerate levels, and in PBEsol unless another came close there, so a higher one may be the true one. Only its likeliest places were calculated, so a lower one may have been missed. Only the nearest neighbours are listed, so longer bonds may be left out.", "The remaining notes are on the crystal's structure and ground state.", "In our tests on compounds of Rh, Ir, Pd, Pt or Au with oxygen or a halogen, the gap in r²SCAN was typically 30 to 50% narrower than HSE06's, which may itself be too wide.", "With spin–orbit coupling a gap in r²SCAN is usually too narrow, so it needn't be nearer the real one than the gap without."], "caution": "Some of these results are doubtful; see the notes after them.", "values": {"stable_charges": null, "transition_levels": null, "formation_energy_with_fermi_level_at_valence_band_top_eV": null, "formation_energy_with_fermi_level_in_mid_gap_eV": null}, "structure": {"cell": {"a": 12.47, "b": 4.584, "c": 4.286}, "sites": [["Pt", "2a", 0, 0, 0], ["P", "4f", 0.1723, 0.5, 0], ["O", "4g", 0.25, 0.3531, 0.25], ["O", "8i", 0.114, 0.264, 0.8277]], "relaxed_in": "r²SCAN", "starting_structure": "a guess, made by putting other elements into another crystal's structure, and relaxing or resizing it with learned potentials"}, "ground_state": {"method": "r²SCAN", "program": "our DFT code", "energy_above_hull_meV_per_atom": 0, "magnetic_order": "none"}, "notes_on_the_results": {"notes": ["The defect's levels aren't settled, since at a charge of −4 the whole cell rearranged. Started from the same rearrangement, the perfect supercell gains nothing that matters in PBEsol, so the rearrangement is the defect's own, and reaches too far for this cell.", "The study goes on without counting those runs of the defect, so none of the numbers below is settled. As the Fermi level rises through the gap, the defect's charge goes from +2 to +1, then 0, then −2, then −3. (+2/+1) lies 0.27 eV above the valence-band top and 4.12 eV below the conduction-band bottom. (+1/0) lies 2.18 eV above the valence-band top and 2.21 eV below the conduction-band bottom. (0/−2) lies 2.29 eV above the valence-band top and 2.10 eV below the conduction-band bottom. It takes more than one electron at once (negative U), and there the charge −1 lies 0.35 eV higher. (−2/−3) lies 4.19 eV above the valence-band top and 0.20 eV below the conduction-band bottom.", "At a charge of +2, it has 4 O at 2.09 Å. At a charge of +1, with one unpaired electron and 80% of the atoms' spin on one Pt, it has 4 O at 2.28 Å. At a charge of 0, it has 2 P at 2.44 Å, 6 O at 2.46 to 2.91 Å and 2 Pt at 2.52 to 3.14 Å. At a charge of −2, it has 2 P at 2.19 Å, 2 O at 2.24 Å and 2 Pt at 2.89 to 2.96 Å, and 2 P atoms have moved 0.9 Å towards it. At a charge of −3, with one unpaired electron and 79% of the atoms' spin on one Pt, it has 2 O at 2.19 Å and 2 P at 2.19 Å, and 2 P atoms have moved 0.9 Å towards it.", "Formation energy, not settled: 4.24 eV with the Fermi level in mid-gap (1.79 eV at the valence-band top and −0.16 eV at the conduction-band bottom), under the conditions of growth that favour the defect most, with a chemical potential, counted from the element at 0 K, of 0.00 eV for Pt, in equilibrium with elemental Pt. Under the conditions that favour it least, it costs 0.23 eV more. Where the energy is below zero, the defect would form until it had moved the Fermi level.", "At a charge of +1 the defect can capture an electron from the conduction-band bottom, which frees 2.21 eV. Its luminescence isn't settled, since its levels aren't, so these numbers are only for information. The atoms then move, by 13.1 amu^½ Å in mass-weighted distance, and give 1.20 eV to phonons, so the emission peaks at 1.01 eV. Of that relaxation, 0.18 eV is the correction for the cell's size, mostly for the ions' polarisation beyond it. The motion and its forces are only those within the cell. By the forces that set off that motion, the phonons' mean energy is 34 meV, and so the Huang–Rhys factor is 35. That makes the band 0.47 eV wide at half its height in the cold, and 0.63 eV at 300 K. The two states' parabolas cross 0.21 eV up, which is the classical barrier to capture without light. Any error in HSE06's gap passes into these energies.", "At a charge of −4 at least one starting structure didn't settle, or rearranged the whole cell, and is left out. Where Pt has a partly filled d or f shell, its levels are less sure, since r²SCAN misplaces such a shell. That near the valence-band top, and at so high a charge, (+2/+1) may not lie in the gap at all, given the error of the correction for the cell's size. That near the conduction-band bottom, and at so high a charge, (−2/−3) may not lie in the gap at all, given the error of the correction for the cell's size.", "These further numbers aren't settled. Another state at a charge of −4 isn't counted, since the whole cell rearranged. If it is counted, then by r²SCAN's own states, at +2, +1, 0, −1, −2, −3 and −4, (−3/−4) lies 0.01 eV below the conduction-band bottom."], "on_the_method": {"known_error": "This sort of defect wasn't checked systematically, but donors' levels deeper than 0.1 eV were 0.4 eV from measured ones on average, and anion vacancies' 0.6 eV; formation energies were 0.5 eV off for Schottky and Frenkel pairs, nearly all in halides, and a like calculation of neutral oxygen vacancies was 0.8 eV off."}}, "run_times": {"this_property": ["Our DFT code, r²SCAN single point (18 atoms, 40 k-points): 14 s on 4 vCPUs (Intel Xeon).", "Our DFT code, HSE06 single point with band energies (18 atoms, 36 k-points, bands at 6 k-points): 83 s on 16 vCPUs (AMD EPYC).", "Our DFT code, r²SCAN single point with band energies (18 atoms, 96 k-points, bands at 4 k-points): 17 s on 4 vCPUs (Intel Xeon).", "Our DFT code, r²SCAN DFPT Γ-point phonons, permittivity and Born charges with their ground state (18 atoms, 40 k-points, further k-points of its own for the field's response): 38 s on 16 vCPUs (AMD EPYC).", "pydefect, finite-size charge corrections, 27 runs: 2 to 3 s each on 4 vCPUs, summing to 64 s.", "Its runs, timed or not, include those on the perfect crystal, and any on an element, but not those behind its hull of competing phases."]}}